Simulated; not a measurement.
{"formula": "DyTmO2(OH)2", "space_group": "Pm", "property": "relaxed structure and formation energy", "method": {"name": "r²SCAN", "program": "our DFT code", "known_error": "On compounds of trivalent lanthanides with 4f in the core in our tests, it missed measured volumes by 1.5% and five formation enthalpies by 0.1 eV per atom on average. Its competing phases and elements may have used any of our builds. Put on one zero, their energies agreed within 0.13 meV per atom in nine of ten, but about one magnetic run in fifty ended in another state."}, "notes": ["A learned potential took the relaxation's first steps, and DFT finished it. No distortion of lower symmetry was looked for, except any that an order of spins or orbitals brings, so the crystal may be unstable against one.", "The hull is built from a list of measured and predicted phases of these elements, in the same method. Most of those were relaxed by a learned potential and then loosely by DFT, which in a few left the potential's cell as it was.", "The formation energy leaves out zero-point energy, which matters with so much hydrogen.", "A label such as O1 counts that element's sites, in the structure's order.", "Our list of phases has no other structure of this formula, so none was compared.", "Dy and Tm are calculated as trivalent, with their 4f electrons held in the core, so those moments and levels are left out. Their PAW files are pslibrary's, regenerated with an added f projector that was set by agreement with VASP.", "Holding 4f in the core leaves false steps in formation energy from one lanthanide to the next. In our tests against measurement, and relative to La₂O₃, the sesquioxides in plain r²SCAN are bound too weakly by 0.4 eV for each Pr, 0.25 for Nd and 0.1 for Sm, and too strongly by up to 0.1 for Tb to Er and 0.2 for Tm. Gd's and Lu's, with 4f in the valence, are 0.15 and 0.2 too weak on that scale. The steps are smaller in alloys. The energy above the hull mostly cancels these steps. A frozen 4f shell overstates the lanthanides' contraction. In our r²SCAN tests against measured cells, insulators' volumes were typically 2% too large with Pr or Nd and 1 to 2% too small with Dy to Tm, against 0.5% too large with Y, La or Lu. Tm's empty 4f level may really lie below the conduction band, and narrow the gap.", "The gap in r²SCAN is usually too narrow, unless a real 4f level lies inside it."], "values": {"formation_energy_eV_per_atom": -2.92, "energy_above_hull_meV_per_atom": 1, "band_gap_eV": 4.69, "gap_is_direct": false, "least_direct_gap_eV": 4.75, "density_g_per_cm3": 7.73, "volume_Å3_per_atom": 10.67, "magnetic_order_without_4f_moments": "none", "dimensions_of_bonding": 3, "is_polar": true, "nearest_neighbours_Å": {"O–H": 0.96, "Tm–O": 2.22, "Dy–O": 2.26}, "neighbours": {"Dy": "7 O at 2.26 to 2.43 Å", "Tm": "7 O at 2.22 to 2.41 Å", "O1": "1 H at 0.96 Å, 1 Dy at 2.35 Å and 2 Tm at 2.41 Å", "O2": "2 Tm at 2.22 Å and 2 Dy at 2.26 and 2.29 Å", "O3": "2 Tm at 2.24 and 2.27 Å and 2 Dy at 2.26 Å", "O4": "1 H at 0.96 Å, 1 Tm at 2.31 Å and 2 Dy at 2.43 Å", "H1 and H2": "1 O at 0.96 Å, facing 2 O at 2.40 to 2.44 Å (O–H···O 122 to 125°)"}, "shortest_distances_of_other_pairs_Å": {"Dy–Tm": 3.48, "Dy–Dy": 3.59, "Tm–Tm": 3.59}, "lowest_mixture_of_other_formulas": [{"formula": "DyO(OH)", "space_group": "P2_1/m", "share_of_atoms": 0.5, "formation_energy_eV_per_atom": -2.897, "structure_is_by_analogy": true}, {"formula": "TmO(OH)", "space_group": "P2_1/m", "share_of_atoms": 0.5, "formation_energy_eV_per_atom": -2.946, "structure_is_by_analogy": true}], "energy_above_that_mixture_meV_per_atom": 1}, "structure": {"cell": {"a": 4.266, "b": 3.591, "c": 5.899, "beta": 109.12}, "sites": [["Dy", "1a", 0, 0, 0], ["Tm", "1b", 0.3342, 0.5, 0.6219], ["O", "1a", 0.42, 0, 0.377], ["O", "1a", 0.4308, 0, 0.8575], ["O", "1b", 0.8978, 0.5, 0.7546], ["O", "1b", 0.9202, 0.5, 0.2532], ["H", "1a", 0.6543, 0, 0.4018], ["H", "1b", 0.6904, 0.5, 0.2427]], "relaxed_in": "r²SCAN", "before_relaxation": {"source": "a calculated one from the Open Quantum Materials Database", "space_group": "Pm", "cell": {"a": 4.269, "b": 3.571, "c": 5.888, "beta": 109.53}, "sites": [["Dy", "1a", 0, 0, 0], ["Tm", "1b", 0.3296, 0.5, 0.6197], ["O", "1a", 0.4187, 0, 0.3796], ["O", "1a", 0.4306, 0, 0.861], ["O", "1b", 0.8946, 0.5, 0.7524], ["O", "1b", 0.9139, 0.5, 0.2516], ["H", "1a", 0.6569, 0, 0.4075], ["H", "1b", 0.6766, 0.5, 0.2253]]}}, "notes_on_the_results": {"notes": ["Through its 7 O, Dy shares edges with 2 Dy and 6 Tm, and corners with 2 Dy. Through its 7 O, Tm shares edges with 6 Dy and 2 Tm, and corners with 2 Tm.", "The formation energy is relative to hcp Dy (taken without spin, though weak 5d moments would lower that metal by about 20 meV per atom in r²SCAN with 4f frozen), hcp Tm (taken without spin, though weak 5d moments would lower that metal by about 25 meV per atom in r²SCAN with 4f frozen), O₂ molecules and H₂ molecules.", "No moments survive from a start with parallel spins.", "The band gap is indirect, from the zone-boundary point k = (0, 0, 0.5) to Γ. The least direct gap lies at Γ. Here k is in the reciprocal axes of the conventional cell."]}, "run_times": {"relaxation_and_ground_state": ["The learned potential PET-OMat, first guess at the structure, which DFT may not use (8 atoms): 14 s on 4 vCPUs (AMD EPYC).", "Our DFT code, r²SCAN single point, 2 runs (8 atoms): 17 s (486 k-points) and 18 s (96 k-points, spin-polarised) on 4 vCPUs (Intel Xeon).", "Our DFT code, r²SCAN relaxation (8 atoms, 96 k-points, 7 steps): 13 s on 4 vCPUs (Intel Xeon).", "Our DFT code, r²SCAN single point with band energies, 2 runs (8 atoms, 96 k-points): 7 s (bands at 20 k-points) and 27 s (bands at 199 k-points) on 4 vCPUs (Intel Xeon).", "Together these used 6.4 vCPU-minutes."]}}